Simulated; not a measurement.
{"formula": "PbZrO3", "space_group": "Pbam", "property": "a dopant's or impurity's charge states, levels and formation energy", "of": {"defect": "Al on Pb's site", "site": ["Pb", "4h", 0.1936, 0.1242, 0.5]}, "series": ["Guests on Pb's site in PbZrO3 (Pbam)", "Al on Pb's site in different crystals"], "results": {"r²SCAN": {"method": {"name": "r²SCAN supercell at one k-point, searched from several starting structures in PBEsol, corrected for its size, and set against HSE06's band edges, with the energies of the states that are stable or nearly so from a larger supercell of 160 atoms", "program": "VASP 6.6.1 for the supercells and the alignment of the band edges, and our DFT code for the host's permittivities, gap in HSE06 and competing phases, with our own scripts for the search, the relaxations and the size correction", "known_error": "As it's run here, 23 levels of single acceptors were 0.20 eV from measured ones on average, or 48% of their mean depth, and mostly too deep. It gave no value for 1 more, which may be the harder ones. The tests of the method as it's run here weren't blind: the calculation, and our rules for which values count, were refined after results on those cases had been seen, though nothing was fitted to them. With earlier builds and no larger supercell, a blind test missed our pass mark on 15 acceptors, whose depths were 0.20 eV from measured ones on average (75% of the mean depth), and mostly too large. Formation energies were checked only for 8 interstitial 3d metals in Si, and were 0.43 eV (16%) from measured ones on average, and mostly too low.", "formation_energies": "They are VASP's, all raised by 0.06 eV, which is our DFT code's difference from it on single points at a charge of +1, each with its own elements. That is because VASP's PAW files here are lighter."}, "values": {"host_band_gap_in_HSE06_eV": 3.85, "stable_charges": [1, -1], "further_charges_may_be_stable": true, "transition_levels": [{"charges": "+1/-1", "above_valence_band_eV": 3.33, "below_conduction_band_eV": 0.52}], "formation_energy_with_fermi_level_at_valence_band_top_eV": {"+1": 0.05, "-1": 6.71}, "formation_energy_with_fermi_level_in_mid_gap_eV": 1.97, "growth_for_these_energies": {"favours_the_defect": "most", "chemical_potentials_from_elements_at_0_K_eV": {"Al": -4.53, "Pb": 0.0}, "in_equilibrium_with": ["the phases into which the crystal would decompose, in its place", "elemental Pb", "solid PbO from the Materials Project", "solid Al₂O₃ from the Materials Project"]}}, "bader_charges": {"method": "Bader's partition of r²SCAN's density in our DFT code, on VASP's structures and spins, in units of e. They are usually much smaller than formal charges.", "by_the_cell's_charge": {"+1": {"guest": 2.56, "atom_that_it_replaces": 1.38, "nearest_neighbours": [{"element": "O", "count": 4, "mean_charge": -1.53, "in_the_perfect_crystal": -1.35}]}, "−1": {"guest": 2.55, "atom_that_it_replaces": 1.38, "nearest_neighbours": [{"element": "O", "count": 4, "mean_charge": -1.53, "in_the_perfect_crystal": -1.35}]}}}, "second_code": {"method": "Our DFT code repeated the stable states in r²SCAN as single points on VASP's structures and spins, with its own PAW files and its own energies of the elements. It then searched each for a lower electronic state, with the spin free and the atoms held. The structures, the band edges, any change in a larger supercell and any hydrogen-like estimate are taken from the first calculation, so those aren't checked.", "levels_above_valence_band": {"(+1/−1)": {"VASP_eV": 3.33, "dft_eV": 3.33, "difference_as_percent_of_the_gap": -0.1}}, "formation_energy_from_the_elements_in_mid_gap": {"VASP_eV": -2.61, "dft_eV": -2.56, "difference_as_percent": 2.2}, "search_by_charge": {"+1": "It found no state more than 0.05 eV lower.", "−1": "It found no state more than 0.05 eV lower."}}}, "HSE06": {"method": {"name": "HSE06 supercell at one k-point, with the atoms relaxed from where r²SCAN left them after a search in PBEsol, and corrected for its size, with r²SCAN's changes of energy in a larger supercell of 160 atoms", "program": "Our DFT code, after the semilocal runs in VASP 6.6.1, with our own scripts for the search, the relaxations and the size correction", "known_error": "As it's run here, 22 levels of single acceptors were 0.12 eV from measured ones on average, or 29% of their mean depth. It gave no value for 2 more, which may be the harder ones. The tests of the method as it's run here weren't blind: the calculation, and our rules for which values count, were refined after results on those cases had been seen, though nothing was fitted to them."}, "values": {"host_band_gap_eV": 3.93, "stable_charges": [1, -1], "further_charges_may_be_stable": true, "transition_levels": [{"charges": "+1/-1", "above_valence_band_eV": 3.27, "below_conduction_band_eV": 0.65}]}}, "DD-RSH-CAM": {"method": {"name": "DD-RSH-CAM supercell at one k-point, with the atoms relaxed from where r²SCAN left them after a search in PBEsol, and corrected for its size, with r²SCAN's changes of energy in a larger supercell of 160 atoms", "program": "Our DFT code, after the semilocal runs in VASP 6.6.1, with our own scripts for the search, the relaxations and the size correction", "known_error": "As it's run here, 20 levels of single acceptors were 0.53 eV from measured ones on average, or 122% of their mean depth, and mostly too deep. We count that as a miss. It gave no value for 4 more, which may be the harder ones. The tests of the method as it's run here weren't blind: the calculation, and our rules for which values count, were refined after results on those cases had been seen, though nothing was fitted to them."}, "values": {"stable_charges": null, "transition_levels": null}}}, "agreement": "The functionals r²SCAN and HSE06 agree that this defect can turn positive (a donor level) or negative (an acceptor level), and that it is stable at a charge of +1 and −1. A level counts here however deep it is, and needn't dope the crystal. Further charges may be stable in each. The defect has no settled list of charges in DD-RSH-CAM. The one level that can be compared is (+1/−1): r²SCAN and HSE06 put it 86% and 83% of the way up their gaps, and differ by 3% of the gap. Levels that aren't settled in DD-RSH-CAM are left out of this comparison, and may differ more. These results aren't independent: the hybrids start from r²SCAN's structures and spins, or from each other's, and try no other charge, and r²SCAN takes HSE06's band edges.", "formation_energy_from_the_elements_in_mid_gap": {"about": "The guest comes from its element at 0 K, and any atom that it replaces returns to its own, so no compound limits their chemical potentials. The Fermi level is in the middle of HSE06's gap, and each method has its own lowest charge there. The elements have r²SCAN's structures and magnetic orders in each method, but for weak moments and moves worth under 0.05 eV, and any change that r²SCAN found in a larger supercell is added in each. Unless it's noted otherwise, the r²SCAN and rev-vdW-DF2 values are VASP's, shifted by our DFT code's difference from it on single points in r²SCAN. The HSE06 value comes from the same code and supercells as its levels, with no dispersion forces. The rev-vdW-DF2 value comes from single points in VASP on r²SCAN's structures and spins, at each charge within 0.5 eV of the lowest in r²SCAN. HSE06's and rev-vdW-DF2's formation energies haven't been checked against measurements.", "r²SCAN": {"program": "VASP, shifted towards our DFT code", "charge": 1, "energy_eV": -2.56}, "HSE06": {"program": "our DFT code", "charge": 1, "energy_eV": -2.58, "by_charge_with_fermi_level_at_valence_band_top_eV": {"+1": -4.54, "−1": 2.0}}, "rev-vdW-DF2": {"program": "VASP, shifted towards our DFT code", "charge": 1, "energy_eV": -2.43}, "agreement": {"on_the_sign": "they agree", "spread_eV": 0.15, "spread_as_percent_of_the_mean_size": 6}}, "explaining_quantities": {"about": "These are for the first supercell, and the charges that came out stable, except those whose energy is only an estimate. Each functional relaxes from the last one's structure, and stops once it's predicted to gain under 8 meV more (16 in r²SCAN, after its first step), so distances may be a few hundredths of an Å off its own minimum, or still the last one's. One k-point can split bonds that should be equal, by as much as 6% for a soft centre in a narrow gap, and so a splitting of that size doesn't show a real distortion. A guest's move off its site may be false too. Orbitals are Kohn–Sham ones at the supercell's one k-point, which misses the band edges, and count from that functional's own valence-band top with no correction for the cell's charge, so they aren't transition levels. The nearest atoms needn't all be bonded.", "host_band_edges_on_r²SCAN's_structure_with_the_mean_potentials_aligned": {"r²SCAN": {"valence_band_top_eV": 0.0, "conduction_band_bottom_eV": 3.27}, "HSE06": {"valence_band_top_eV": -0.44, "conduction_band_bottom_eV": 3.41}}, "host_static_permittivity_in_r²SCAN_principal_values": [45.6, 101.4, 156.6], "r²SCAN": {"moments_and_shares": "within VASP's atomic spheres", "nearest_atoms_of_the_replaced_atom_Å": {"O": [2.51, 2.51, 2.51, 2.65, 2.83, 2.83, 3.01, 3.01]}, "by_charge": {"+1": {"nearest_atoms_Å": {"O": [1.82, 1.82, 1.82, 1.83, 3.0, 3.0], "Zr": [2.95, 2.95]}, "guest_off_its_site_Å": 0.65, "largest_move_of_a_host_atom_Å": 0.9, "the_cell's_moment_μB": 0, "highest_filled_orbital": {"eV": -0.18, "percent_on_the_guest": 0}, "lowest_empty_orbital": {"eV": 3.74, "percent_on_the_guest": 1}}, "-1": {"nearest_atoms_Å": {"O": [1.78, 1.79, 1.79, 1.82, 2.98, 2.98], "Zr": [2.93, 2.93]}, "guest_off_its_site_Å": 0.74, "largest_move_of_a_host_atom_Å": 1.13, "the_cell's_moment_μB": 0, "highest_filled_orbital": {"eV": 1.94, "percent_on_the_guest": 1}, "lowest_empty_orbital": {"eV": 3.47, "percent_on_the_guest": 0}}}}, "HSE06": {"moments_and_shares": "Hirshfeld's and Voronoi's, in our DFT code", "nearest_atoms_of_the_replaced_atom_Å": {"O": [2.46, 2.5, 2.5, 2.69, 2.81, 2.81, 3.04, 3.04]}, "by_charge": {"+1": {"nearest_atoms_Å": {"O": [1.82, 1.83, 1.83, 1.85, 2.99, 2.99], "Zr": [2.94, 2.94]}, "guest_off_its_site_Å": 0.63, "largest_move_of_a_host_atom_Å": 0.93, "the_cell's_moment_μB": 0, "highest_filled_orbital": {"eV": -0.24, "percent_on_the_guest": 0}, "lowest_empty_orbital": {"eV": 4.42, "percent_on_the_guest": 2}}, "-1": {"nearest_atoms_Å": {"O": [1.79, 1.8, 1.81, 1.83, 2.96, 2.96], "Zr": [2.93, 2.93]}, "guest_off_its_site_Å": 0.71, "largest_move_of_a_host_atom_Å": 1.15, "the_cell's_moment_μB": 0, "highest_filled_orbital": {"eV": 2.06, "percent_on_the_guest": 1}, "lowest_empty_orbital": {"eV": 4.18, "percent_on_the_guest": 0}}}}, "DD-RSH-CAM": {"moments_and_shares": "Hirshfeld's and Voronoi's, in our DFT code", "nearest_atoms_of_the_replaced_atom_Å": {"O": [2.39, 2.56, 2.56, 2.65, 2.72, 2.72]}, "by_charge": {"+1": {"is_settled": false, "nearest_atoms_Å": {"O": [1.81, 1.82, 1.82, 1.85], "Zr": [2.93, 2.93]}, "guest_off_its_site_Å": 0.58, "largest_move_of_a_host_atom_Å": 0.96, "the_cell's_moment_μB": 0, "highest_filled_orbital": {"eV": -0.28, "percent_on_the_guest": 0}, "lowest_empty_orbital": {"eV": 4.92, "percent_on_the_guest": 2}}, "-1": {"is_settled": false, "nearest_atoms_Å": {"O": [1.79, 1.8, 1.8, 1.8, 2.9, 2.9]}, "guest_off_its_site_Å": 0.71, "largest_move_of_a_host_atom_Å": 1.2, "the_cell's_moment_μB": 0, "highest_filled_orbital": {"eV": 2.03, "percent_on_the_guest": 0}, "lowest_empty_orbital": {"eV": 4.8, "percent_on_the_guest": 0}}}}}, "structure": {"host": {"relaxed_in": "r²SCAN", "relaxed_by": "our DFT code", "cell": {"a": 5.916, "b": 11.826, "c": 8.22}, "sites": [["Pb", "4g", 0.2027, 0.1301, 0], ["Pb", "4h", 0.1936, 0.1242, 0.5], ["Zr", "8i", 0.2397, 0.3762, 0.2504], ["O", "4e", 0, 0, 0.2963], ["O", "4f", 0, 0.5, 0.2687], ["O", "4g", 0.1987, 0.9032, 0], ["O", "4h", 0.2235, 0.8446, 0.5], ["O", "8i", 0.0328, 0.2382, 0.2205]], "starting_structure": "a measured one from the Crystallography Open Database"}, "defect_in_r²SCAN": {"supercell_vectors_Å": [[-5.916, 0.0, 8.22], [5.916, 0.0, 8.22], [0.0, 11.826, 0.0]], "the_16_nearest_atoms_from_the_guest_by_charge_Å": {"+1": [["O", -0.11, -1.07, -1.46], ["O", -0.11, -1.07, 1.46], ["O", -1.79, 0.33, 0.0], ["O", 0.75, 1.67, 0.0], ["Zr", -2.06, -0.1, 2.12], ["Zr", -2.06, -0.1, -2.12], ["O", -0.57, 1.44, 2.57], ["O", -0.56, 1.44, -2.57], ["O", 0.82, -3.39, 0.0], ["Zr", 0.9, 2.75, 2.03], ["Zr", 0.91, 2.75, -2.03], ["Pb", -1.71, -3.25, 0.0], ["O", 2.51, 1.36, 2.4], ["Pb", -2.29, 2.95, 0.0], ["O", 2.52, 1.36, -2.4], ["Zr", 1.05, -2.98, 2.0]], "-1": [["O", 0.77, 1.6, 0.0], ["O", -0.1, -1.02, -1.47], ["O", -0.1, -1.02, 1.47], ["O", -1.78, 0.4, 0.0], ["Zr", -2.0, 0.06, 2.14], ["Zr", -1.99, 0.06, -2.14], ["O", -0.47, 1.56, -2.5], ["O", -0.47, 1.56, 2.5], ["O", 0.91, -3.18, 0.0], ["Pb", -1.56, -3.05, 0.0], ["Zr", 1.0, 2.83, -1.89], ["Zr", 1.0, 2.83, 1.89], ["Zr", 1.17, -2.89, 2.0], ["Zr", 1.17, -2.89, -2.0], ["O", 2.76, -1.61, -1.95], ["O", 2.76, -1.61, 1.94]]}}}, "notes": {"on all the methods": ["The perfect crystal gains by a distortion that a defect or a carrier set off in another calculation, so it is probably unstable at 0 K. These numbers count from the undistorted form, and a state whose cell has taken up that distortion comes out too low.", "Charges from +1 to −1 were calculated, in a supercell of 80 atoms whose images lie 10.1 Å apart. There, at one mean-value k-point, away from Γ, VASP relaxed 66 defect structures with PBEsol, and then, with r²SCAN, the best at each charge that the defect held. A relaxation stops, often at its first step in the second functional, once it is predicted to gain under 4 meV more in the first or 8 meV in the second (16 after its first step), and that gain is counted. One that runs out of steps may have up to 50 meV left. The size correction (after Kumagai and Oba) uses a static permittivity of 46 to 157 by axis. Of the structures in PBEsol, 36 began from random distortions on the reported site, at charges of +1, 0 and −1. Where PBEsol left other forms near the best there, the lowest few were relaxed in r²SCAN too. Last, two in PBEsol began from the best structure of a nearby charge, which led to a lower state at a charge of −1. That stage, with its finds carried to nearby charges, lowered the first supercell's own state by 1.02 eV at −1. Each of two sites of Pb had its own search through the charges. The numbers here are for the site Pb2, on which the defect costs least in r²SCAN, to within 0.05 eV, at a charge of 0.", "An element's sites are numbered in the order in which the structure lists them.", "Every value leaves out spin–orbit coupling, which in r²SCAN narrows the host's gap by 0.29 eV (9%).", "The host was relaxed with its symmetry kept. On a coarser k-mesh that both codes took, VASP's gap with the supercell's PAW files differs from our DFT code's in HSE06 by +0.016 eV (+0.4%), and in DD-RSH-CAM by +0.048 eV (+1.1%). The conduction-band bottom is set by our DFT code's gap, so depths below it from VASP's cells would change by as much against VASP's own.", "DD-RSH-CAM's share of exact exchange comes from the electronic permittivity in r²SCAN, and wasn't made self-consistent. Fitted to the screening in the random-phase approximation on r²SCAN's bands, its inverse range is 1.36 Å⁻¹.", "The search can still miss a lower structure. In 91 settled defects of a random sample, twelve further random starting structures at each charge that they held lowered the least energy at some Fermi level by over 0.1 eV in 11, in r²SCAN's first supercell. The median of those falls was 0.4 eV (17% of the gap), and the largest 1.9 eV. Counting unstable charges too, 27 of 424 states fell by over 0.1 eV. This record's values include no such further random structures.", "To scale any error here, 0.1 eV is 2.6% of this crystal's gap in HSE06. The tests and other runs of ours that the methods' notes cite mostly used earlier builds of the programs."], "on r²SCAN": ["Aligned by the mean electrostatic potential, HSE06's valence-band top lies 0.45 eV below r²SCAN's, and its conduction-band bottom 0.14 eV above r²SCAN's, whose gap is 3.27 eV with the supercell's settings. Unless it is said below, a deep level stays put while those edges move, so its depth changes by that edge's shift.", "With r²SCAN, VASP also relaxed the states that are stable or nearly so in a larger supercell, of 160 atoms whose images lie 14.4 Å apart, and corrected them likewise. That changed their energies by +0.03 eV at +1, −0.04 eV at 0, +0.04 eV at 0 with the electron trapped and +0.02 eV at −1. The results include those changes, while the structures are the first cell's. Any other charge takes the change of the nearest one that was repeated without a trapped carrier. Counting from the valence-band top, the first cell alone gave (+1/−1) at 3.34 eV.", "The level (+1/−1) takes more than one electron at once (negative U), and there the charge 0 lies 0.12 eV higher with its electron self-trapped (and its self-interaction taken out).", "At a charge of −1, it has 6 O at 1.78 to 2.98 Å, where Pb had 8 O at 2.49 to 3.01 Å (of which 2 O are now 3.74 Å away), and lies 0.7 Å off the site, and one O atom has moved 1.1 Å towards the defect's site. At a charge of +1, it has 6 O at 1.82 to 3.00 Å, where Pb had 8 O at 2.49 to 3.01 Å (of which 2 O are now 3.78 Å away), and lies 0.6 Å off the site, and 3 O atoms have moved 0.7 to 0.9 Å towards the defect's site.", "These energies put the crystal 34 meV per atom above its competing phases of other formulas, so it is taken as level with them, which narrows the chemical potentials' range or fixes them.", "The search stops at a charge of −1, though the defect may have room for more electrons. So a level may be missing, and the formation energy too high where the Fermi level is high.", "The levels on the other site are only for information, and are from r²SCAN's energies in the first supercell, counted from HSE06's valence-band top. On Pb1 it costs 0.05 eV less in mid-gap, and has (+1/0) at 3.62 eV.", "These further numbers aren't settled. The distortion that traps the electron costs 1.14 eV, so that its light would peak at 2.32 eV.", "With the Fermi level at the valence-band top, the formation energy is 3.50 eV at a charge of 0. By these runs that charge is never stable.", "O₂ is taken as no richer than at 1000 K and 1 bar, and all else is at 0 K.", "In such a compound of Pb, HSE06's gap may be too wide as well as too narrow, and the levels' depths err with it. The edges' error also passes into the formation energies of charged states, and of those with a shallow or localised carrier.", "The chemical potentials rest on energies at 0 K in r²SCAN, by our DFT code, of the elements, the host and any competing phases, each relaxed within its symmetry and searched for lower magnetic states in small cells. Those phases were picked from lists of known and predicted crystals by earlier calculations and learned potentials' estimates, so one may have been missed. Unmeasured cells that seem to be only the host with a little of the guest weren't counted.", "Between the charges +1 and −1 this Al's Bader charge changes by only 0.01 e, so the carriers that make that difference probably lie mostly on the host's atoms.", "Only the nearest neighbours are listed, so longer bonds may be left out."], "on HSE06": ["Our DFT code then relaxed the perfect cell and four of the defect's structures in HSE06, on the same lattice. The perfect cell's atoms moved by up to 0.05 Å, which gained 0.07 eV, and the defect's structures were given the same moves beforehand. The valence-band top and the gap of 3.92 eV are HSE06's by our DFT code for the crystal's own cell, whose atoms were relaxed likewise, but on a k-mesh and with its symmetry kept. That widened the gap by 0.07 eV.", "At each structure's end our DFT code searched for a lower electronic state, with the net spin free. The atoms were held in that search, so it can miss a state that is lower only once they have moved. For the states that count it found none more than 0.03 eV lower.", "With r²SCAN, VASP also relaxed the states that are stable or nearly so in a larger supercell, of 160 atoms whose images lie 14.4 Å apart, and corrected them likewise. That changed their energies by +0.03 eV at +1, +0.04 eV at 0 and +0.02 eV at −1. HSE06 wasn't run in that cell, and its energies at those charges are given the same changes. Any other charge takes the change of the nearest one that was repeated without a trapped carrier. Where its own electron is spread and not trapped, that state takes the change of the one without it.", "As the Fermi level rises through the gap, the defect's charge goes from +1 to −1. (+1/−1) lies 3.27 eV above the valence-band top and 0.65 eV below the conduction-band bottom. It takes more than one electron at once (negative U), and there the charge 0 lies 0.44 eV higher.", "Counting from the valence-band top, the study from r²SCAN's energies, in HSE06's gap of 3.85 eV on r²SCAN's structure, has (+1/−1) at 3.33 eV.", "At a charge of −1, it has 6 O at 1.79 to 2.96 Å, where Pb had 6 O at 2.45 to 2.80 Å, and lies 0.7 Å off the site, and one O atom has moved 1.2 Å towards the defect's site. At a charge of +1, it has 6 O at 1.82 to 2.99 Å, where Pb had 6 O at 2.45 to 2.80 Å, and lies 0.6 Å off the site, and one O atom has moved 0.9 Å towards the defect's site.", "The defect's own relaxation in HSE06 gained 0.05 eV at +1, 0.06 eV at 0 and 0.08 eV at −1.", "The following capture's numbers are only for information, and aren't settled, since one of its two states isn't counted as stable. At a charge of −1 the defect can capture a hole from the valence-band top, which frees 2.83 eV. The atoms then move, by 10.2 amu^½ Å in mass-weighted distance, and give 0.86 eV to phonons, so the emission peaks at 1.97 eV. Of that relaxation, 0.20 eV is the correction for the cell's size, mostly for the ions' polarisation beyond it. The motion and its forces are only those within the cell. By the forces that set off that motion, the phonons' mean energy is 43 meV, and so the Huang–Rhys factor is 20. That makes the band 0.45 eV wide at half its height in the cold, and 0.55 eV at 300 K. The two states' parabolas cross 1.1 eV up, which is the classical barrier to capture without light. Any error in HSE06's gap passes into these energies. This capture is at the level (0/−1), 2.83 eV above the valence-band top and 1.10 eV below the conduction-band bottom. That isn't among the levels above, since the state at a charge of 0 misses being stable by 0.44 eV where it comes nearest. In that state, with one unpaired electron and 34% of the atoms' spin on one Pb, it has 6 O at 1.80 to 3.00 Å, where Pb had 6 O at 2.45 to 2.80 Å, and lies 0.7 Å off the site, and one O atom has moved 1.1 Å towards the defect's site.", "The search stops at a charge of −1, though the defect may have room for more electrons. So a level may be missing where the Fermi level is high.", "The levels on the other site are only for information, and are from r²SCAN's energies in the first supercell, counted from HSE06's valence-band top. On Pb1 it costs 0.05 eV less in mid-gap, and has (+1/0) at 3.62 eV.", "In such a compound of Pb, HSE06's gap may be too wide as well as too narrow, and the levels' depths err with it.", "Only the nearest neighbours are listed, so longer bonds may be left out."], "on DD-RSH-CAM": ["Our DFT code then relaxed the perfect cell and four of the defect's structures in DD-RSH-CAM, on the same lattice. The perfect cell's atoms moved by up to 0.17 Å, which gained 0.35 eV, and the defect's structures were given the same moves beforehand. The valence-band top and the gap of 4.42 eV are DD-RSH-CAM's by our DFT code for the crystal's own cell, whose atoms were relaxed likewise, but on a k-mesh and with its symmetry kept. That widened the gap by 0.08 eV. DD-RSH-CAM's share of exact exchange falls from 100% at short range to 18% at long range, which is the inverse of the crystal's electronic permittivity, and is half way between at 0.4 Å. Where a band edge is made of d levels whose shell isn't full, DD-RSH-CAM's gap can be far too wide: by 1 to 3 eV in the monoxides from MnO to NiO (Liu et al., 2020, J. Phys.: Condens. Matter 32, 015502). In our tests it is 0.7 eV too wide in TiO₂, whose shell is empty, and in LiCoO₂, whose cobalt has no moment, it is 6.5 eV where HSE06 gives 4.2.", "At each structure's end our DFT code searched for a lower electronic state, with the net spin free. The atoms were held in that search, so it can miss a state that is lower only once they have moved. For the states that count it found none more than 0.03 eV lower.", "With r²SCAN, VASP also relaxed the states that are stable or nearly so in a larger supercell, of 160 atoms whose images lie 14.4 Å apart, and corrected them likewise. That changed their energies by +0.03 eV at +1, +0.04 eV at 0 and +0.02 eV at −1. DD-RSH-CAM wasn't run in that cell, and its energies at those charges are given the same changes. Any other charge takes the change of the nearest one that was repeated without a trapped carrier. Where its own electron is spread and not trapped, that state takes the change of the one without it.", "Its levels in DD-RSH-CAM aren't settled, since the perfect crystal itself gains 0.34 eV in that hybrid, on r²SCAN's lattice, by the distortion that the defect sets off.", "Counting from the valence-band top, the study from r²SCAN's energies, in HSE06's gap of 3.9 eV, has (+1/−1) at 3.33 eV. That puts (+1/−1) 0.52 eV below HSE06's conduction-band bottom.", "These further numbers aren't settled. By DD-RSH-CAM's own states, at +1, 0 and −1, (+1/−1) lies 0.96 eV below the conduction-band bottom, and the metastable (+1/0) lies 0.43 eV below the conduction-band bottom."]}, "run_times": ["HSE06 single point, with a search for lower states, in our DFT code, 2 runs (80 atoms): 675 to 724 s each on 8 vCPUs (AMD EPYC, Intel Xeon).", "HSE06 relaxation, with a search for lower states, in our DFT code, 5 runs (80 atoms): 530 to 2,411 s each on 8 vCPUs (AMD EPYC, Intel Xeon).", "HSE06 band edges of the host in our DFT code (40 atoms): 43 s on 16 vCPUs (AMD EPYC).", "HSE06 relaxation of the host's own cell in our DFT code (40 atoms): 519 s on 8 vCPUs (Intel Xeon).", "HSE06 band edges of the host in our DFT code (40 atoms): 272 s on 8 vCPUs (Intel Xeon).", "DD-RSH-CAM single point, with a search for lower states, in our DFT code (80 atoms): 997 s on 8 vCPUs (AMD EPYC).", "DD-RSH-CAM relaxation, with a search for lower states, in our DFT code, 6 runs (80 atoms): 1,310 to 5,630 s each on 8 vCPUs (AMD EPYC, Intel Xeon).", "DD-RSH-CAM band edges of the host in our DFT code (40 atoms): 105 s on 16 vCPUs (AMD EPYC).", "DD-RSH-CAM relaxation of the host's own cell in our DFT code (40 atoms): 431 s on 8 vCPUs (AMD EPYC).", "DD-RSH-CAM band edges of the host in our DFT code (40 atoms): 444 s on 8 vCPUs (Intel Xeon).", "HSE06 single point of a reference in our DFT code, 2 runs (1 atoms): 11 to 18 s each on 8 vCPUs (AMD EPYC).", "r²SCAN single point, with a search for lower states, in our DFT code, 3 runs (80 atoms): 49 to 191 s each on 8 vCPUs (AMD EPYC, Intel Xeon).", "r²SCAN single point of a reference in our DFT code, 2 runs (1 atoms): 3 to 4 s each on 8 vCPUs (AMD EPYC)."]}